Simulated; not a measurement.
{"material": "amorphous SiO₂/largely crystalline HfO₂ with an oxide layer of 50% Be and 50% Sn", "family": "dipole layers between amorphous silica and largely crystalline hafnia", "design": {"dopant": "Sn", "codopant": "Be", "share": 50}, "added_cations_1e14_per_cm2": {"Be": 3.63, "Sn": 3.63}, "method": "Learned potentials made this structure. NEP89 quenched the two films, and PET-MAD relaxed them, and then, with every mass set to 25 u, melted the middle of the stack at 5000 K, held it at 3200 K for 4.5 ps, cooled it to 1400 K in 9 ps and then to 100 K, and relaxed it. r²SCAN at 500 eV (PAW, Γ point, dipole correction) then relaxed it for up to 12 steps, towards 0.12 eV/Å. Atoms tagged 0 stayed where the potentials put them, and those tagged 2 moved as one body. The undoped stacks' and crystalline oxides' values were calculated beforehand in the DFT code, with the same PAW files. A threshold shift is the vacuum step of a blank, which is the same stack with a layer of HfO₂, less this stack's.", "check_against_measurements": "This method missed its check: for six elements, differences between mean shifts were 0.32 V off, where 0.25 was allowed and predicting no change gives 0.44. That supports a large change's direction, and not its size. The other quantities are unchecked. No measured shift was compared for Be. No measured shift was compared for Sn.", "limits": "There is no silicon channel, gate metal or fixed charge, and the layer was put at the interface by hand. The potentials have no explicit long-range electrostatics. PET-MAD's energies favour large dipoles more than r²SCAN's do, so it probably exaggerates differences between layers. The slab's free faces can set its gap. The melt's height is fixed by an assumed volume for each oxide, which the added thickness mostly repeats.", "note": "This is one small glass. Its step scatters from glass to glass by 0.6 to 1.2 V, depending on the layer, so only the mean of many is a prediction. A state's shares are as the DFT code divides it among the atoms, and another division would give other shares.", "zero_of_the_shifts": "The blank only adds HfO₂ to HfO₂, which should shift nothing, yet its vacuum step lies 0.26 ± 0.05 V from that of the stack with no layer, for an unknown cause. So the zero of these shifts is unsure by about that much, and those from the blank were mostly more negative than the measured ones.", "threshold_shift_of_all_cells_V": {"mean": -0.002, "standard_error": 0.074, "cells": 120, "mean_from_the_stack_with_no_layer": 0.257}, "r2SCAN": {"vacuum_step_hafnia_less_silica_eV": -0.905, "slab_gap_eV": 3.105, "highest_filled_state_shares": {"O": 0.95, "Si": 0.0, "Hf": 0.03, "Sn": 0.02, "Be": 0.0}, "lowest_empty_state_shares": {"O": 0.58, "Si": 0.02, "Hf": 0.08, "Sn": 0.31, "Be": 0.01}, "threshold_shift_V": -0.797, "largest_force_left_eV_per_angstrom": 0.062, "dopants": {"Be": {"effective_coordination_number": 3.12, "oxygen_bond_angstrom": 1.574, "share_of_its_oxygens_on_Si": 0.08, "share_of_its_oxygens_on_Hf": 0.83}, "Sn": {"effective_coordination_number": 4.85, "oxygen_bond_angstrom": 2.023, "share_of_its_oxygens_on_Si": 0.11, "share_of_its_oxygens_on_Hf": 0.83}}, "Si_O_Si_bridges": 46, "oxygens_on_one_Si": 4, "O_O_bonds": 0}, "structure_from_the_learned_potentials": {"cell_angstrom": [10.5, 10.5, 28.0], "elements": "O O O O O Si Si Si Si O Si Si O O O O O O O O Si Si O O Si Si O O O O Si O O Si Si O O Si O O Si Si Si Si O Si O O O O O O Si Si O O O Si O O O O O Si O O O O O Si O O Hf O Hf Hf Hf Hf O O O O O O O O O O O Hf O O O O O O O O O O O O O O Hf Hf Hf O O O O O Hf Hf Hf O O O O O Hf Hf Hf Hf Hf Hf O Hf O Hf Hf O O O O O Hf Hf O O Hf O O O Sn Be O O O Sn Sn O Sn Be Be O Be O O O O O O O", "tags": "01101001111001001110010101100011110000111111101110000111000000000011100122111121112121122122212112121221121221212121121212212222112211112122211211111111111111111111", "positions_angstrom": [[1.5, 6.109, 8.43], [1.005, 3.426, 10.819], [10.232, 9.907, 11.564], [9.453, 1.032, 5.103], [9.574, 7.334, 11.895], [4.208, 8.184, 6.108], [9.647, 2.476, 5.898], [9.062, 5.946, 11.04], [0.275, 8.446, 11.226], [3.587, 9.245, 10.264], [7.488, 4.286, 9.444], [3.072, 6.487, 8.297], [7.533, 4.379, 7.8], [9.519, 4.704, 11.969], [8.498, 3.562, 5.485], [2.8, 2.696, 7.422], [2.246, 1.435, 9.76], [3.701, 3.132, 11.072], [4.366, 7.454, 12.188], [9.347, 2.106, 7.461], [7.524, 4.675, 6.213], [9.902, 3.37, 11.083], [7.769, 8.031, 7.542], [2.042, 1.647, 12.548], [6.704, 9.218, 7.572], [0.195, 6.938, 8.739], [6.116, 6.527, 14.028], [3.265, 4.152, 5.338], [8.193, 6.123, 5.829], [9.105, 8.671, 5.302], [2.252, 2.389, 11.111], [9.951, 1.413, 14.391], [9.01, 0.532, 9.624], [6.148, 0.726, 12.283], [9.963, 10.041, 5.615], [0.976, 9.902, 5.095], [5.645, 8.907, 6.387], [2.952, 1.328, 8.287], [5.44, 0.357, 10.9], [9.626, 1.952, 11.766], [4.851, 6.118, 13.076], [3.309, 7.836, 11.018], [9.099, 0.531, 11.243], [5.258, 3.479, 11.383], [7.588, 5.685, 10.387], [2.338, 2.895, 5.866], [7.719, 0.253, 12.058], [3.464, 6.695, 9.867], [6.119, 3.59, 9.976], [3.351, 7.867, 7.461], [0.69, 3.065, 5.734], [9.98, 10.101, 7.237], [4.397, 5.188, 5.976], [4.823, 10.108, 9.654], [5.887, 9.107, 8.97], [5.966, 2.349, 12.336], [5.934, 4.643, 5.773], [2.359, 10.478, 5.71], [3.961, 5.355, 7.544], [3.424, 9.337, 5.288], [2.252, 0.192, 7.342], [2.692, 1.472, 5.116], [4.458, 0.77, 8.551], [8.807, 7.499, 6.435], [10.143, 7.243, 7.298], [4.354, 6.725, 5.361], [0.276, 8.295, 9.616], [9.918, 5.925, 9.688], [8.828, 3.442, 9.848], [9.003, 0.622, 8.018], [7.481, 0.161, 7.589], [1.776, 8.012, 11.688], [3.991, 5.038, 22.476], [5.141, 3.287, 22.901], [10.235, 6.761, 16.498], [3.172, 1.199, 18.861], [0.429, 10.235, 17.668], [9.373, 2.928, 16.043], [10.391, 3.296, 22.905], [9.245, 6.836, 18.35], [3.88, 5.19, 16.866], [7.518, 9.379, 14.767], [2.699, 3.294, 22.852], [1.611, 6.615, 19.349], [5.461, 5.038, 21.087], [6.957, 3.303, 19.296], [5.376, 0.277, 16.415], [5.46, 8.54, 21.084], [10.387, 10.296, 22.9], [5.663, 9.297, 15.152], [7.946, 10.294, 22.85], [7.988, 8.544, 20.893], [5.462, 1.541, 21.082], [1.369, 5.484, 16.62], [2.696, 10.291, 22.847], [9.333, 3.168, 18.329], [1.93, 3.738, 18.98], [2.74, 1.546, 20.892], [6.745, 10.386, 19.06], [2.738, 8.545, 20.888], [8.4, 3.639, 14.524], [5.138, 10.29, 22.897], [5.136, 6.788, 22.9], [9.44, 8.845, 16.726], [7.349, 5.15, 15.1], [1.326, 10.296, 21.374], [2.712, 8.322, 18.864], [7.989, 5.042, 20.895], [10.387, 6.793, 22.901], [9.135, 4.963, 16.636], [7.944, 6.797, 22.85], [6.772, 5.316, 17.104], [6.58, 3.29, 21.375], [8.124, 8.548, 18.652], [1.33, 3.297, 21.376], [4.158, 7.011, 18.973], [3.287, 2.358, 15.405], [7.991, 1.546, 20.894], [5.782, 3.879, 15.037], [7.948, 3.294, 22.852], [2.387, 3.602, 17.0], [3.989, 8.539, 22.473], [9.239, 8.543, 22.478], [8.145, 4.919, 18.593], [6.576, 6.79, 21.376], [9.242, 5.043, 22.479], [2.695, 6.795, 22.843], [3.994, 1.54, 22.476], [6.844, 6.79, 19.22], [8.068, 1.614, 18.655], [6.577, 10.292, 21.375], [0.21, 8.545, 21.088], [0.867, 3.146, 15.643], [4.351, 7.794, 15.996], [7.246, 2.186, 16.847], [4.213, 2.568, 17.837], [9.243, 1.545, 22.479], [5.411, 6.718, 17.581], [0.212, 1.549, 21.088], [2.74, 5.04, 20.89], [1.324, 6.794, 21.372], [1.318, 7.448, 14.984], [4.119, 9.96, 18.541], [0.21, 5.044, 21.086], [1.572, 1.584, 14.509], [9.474, 7.558, 13.655], [1.656, 10.194, 19.333], [1.335, 8.412, 17.44], [9.364, 10.19, 19.0], [5.327, 2.35, 16.137], [9.208, 10.218, 15.128], [9.015, 6.653, 14.763], [2.89, 6.41, 15.574], [5.631, 9.975, 17.952], [2.234, 5.2, 19.422], [5.316, 4.92, 12.093], [1.024, 8.892, 14.68], [1.338, 10.246, 15.38], [5.43, 10.474, 13.528], [3.507, 5.686, 13.87], [1.72, 1.458, 17.573], [10.166, 8.905, 13.916], [6.419, 8.565, 17.317], [9.415, 0.957, 16.833]]}, "structure_after_r2SCAN": {"cell_angstrom": [10.5, 10.5, 28.0], "elements": "O O O O O Si Si Si Si O Si Si O O O O O O O O Si Si O O Si Si O O O O Si O O Si Si O O Si O O Si Si Si Si O Si O O O O O O Si Si O O O Si O O O O O Si O O O O O Si O O Hf O Hf Hf Hf Hf O O O O O O O O O O O Hf O O O O O O O O O O O O O O Hf Hf Hf O O O O O Hf Hf Hf O O O O O Hf Hf Hf Hf Hf Hf O Hf O Hf Hf O O O O O Hf Hf O O Hf O O O Sn Be O O O Sn Sn O Sn Be Be O Be O O O O O O O", "tags": "01101001111001001110010101100011110000111111101110000111000000000011100122111121112121122122212112121221121221212121121212212222112211112122211211111111111111111111", "positions_angstrom": [[1.5, 6.109, 8.43], [1.155, 3.555, 10.804], [10.372, 10.012, 11.475], [9.453, 1.032, 5.103], [9.566, 7.43, 11.776], [4.208, 8.184, 6.108], [9.647, 2.476, 5.898], [9.081, 6.014, 10.975], [0.354, 8.517, 11.213], [3.666, 9.305, 10.343], [7.574, 4.285, 9.43], [3.072, 6.487, 8.297], [7.533, 4.379, 7.8], [9.632, 4.812, 11.9], [8.498, 3.562, 5.485], [2.8, 2.696, 7.422], [2.233, 1.471, 9.726], [3.822, 3.157, 10.947], [4.454, 7.45, 12.16], [9.347, 2.106, 7.461], [7.524, 4.675, 6.213], [10.046, 3.481, 11.026], [7.769, 8.031, 7.542], [2.217, 1.635, 12.408], [6.704, 9.218, 7.572], [0.238, 7.004, 8.724], [6.274, 6.564, 13.926], [3.265, 4.152, 5.338], [8.193, 6.123, 5.829], [9.105, 8.671, 5.302], [2.359, 2.456, 11.031], [10.228, 1.301, 14.164], [9.02, 0.574, 9.611], [6.29, 0.732, 12.208], [9.963, 10.041, 5.615], [0.976, 9.902, 5.095], [5.645, 8.907, 6.387], [2.952, 1.328, 8.287], [5.662, 0.387, 10.784], [9.786, 2.052, 11.678], [4.999, 6.102, 12.994], [3.371, 7.861, 11.021], [9.232, 0.63, 11.21], [5.368, 3.462, 11.335], [7.606, 5.687, 10.37], [2.338, 2.895, 5.866], [7.883, 0.361, 12.062], [3.487, 6.739, 9.852], [6.265, 3.5, 9.96], [3.351, 7.867, 7.461], [0.69, 3.065, 5.734], [9.98, 10.101, 7.237], [4.397, 5.188, 5.976], [4.88, 10.125, 9.646], [5.876, 9.069, 8.95], [6.009, 2.333, 12.327], [5.934, 4.643, 5.773], [2.359, 10.478, 5.71], [3.961, 5.355, 7.544], [3.424, 9.337, 5.288], [2.252, 0.192, 7.342], [2.692, 1.472, 5.116], [4.458, 0.77, 8.551], [8.807, 7.499, 6.435], [10.143, 7.243, 7.298], [4.354, 6.725, 5.361], [0.395, 8.348, 9.596], [9.887, 6.014, 9.611], [8.977, 3.53, 9.785], [9.003, 0.622, 8.018], [7.481, 0.161, 7.589], [1.843, 8.041, 11.689], [4.436, 4.953, 22.155], [5.586, 3.202, 22.58], [10.505, 6.633, 16.177], [3.546, 1.132, 18.544], [0.829, 10.129, 17.36], [9.636, 2.817, 15.721], [10.836, 3.212, 22.584], [9.634, 6.725, 18.042], [4.141, 5.19, 16.732], [7.831, 9.184, 14.395], [3.144, 3.21, 22.531], [2.077, 6.525, 19.016], [5.906, 4.953, 20.766], [7.355, 3.201, 18.978], [5.804, 0.175, 16.129], [5.905, 8.455, 20.763], [10.832, 10.211, 22.579], [5.982, 9.114, 14.922], [8.39, 10.209, 22.529], [8.432, 8.459, 20.572], [5.907, 1.456, 20.761], [1.624, 5.362, 16.358], [3.141, 10.207, 22.526], [9.715, 3.081, 18.006], [2.339, 3.624, 18.694], [3.185, 1.462, 20.571], [7.172, 10.289, 18.72], [3.183, 8.46, 20.567], [8.636, 3.554, 14.218], [5.583, 10.206, 22.576], [5.58, 6.704, 22.578], [9.766, 8.746, 16.438], [7.621, 5.063, 14.859], [1.771, 10.212, 21.053], [3.151, 8.251, 18.546], [8.434, 4.958, 20.574], [10.832, 6.708, 22.58], [9.415, 4.847, 16.301], [8.389, 6.712, 22.529], [7.083, 5.201, 16.857], [7.024, 3.206, 21.054], [8.523, 8.461, 18.34], [1.774, 3.212, 21.055], [4.633, 6.995, 18.812], [3.612, 2.255, 15.13], [8.436, 1.461, 20.573], [6.022, 3.837, 14.8], [8.393, 3.209, 22.531], [2.714, 3.524, 16.708], [4.433, 8.455, 22.152], [9.684, 8.458, 22.157], [8.511, 4.825, 18.294], [7.02, 6.705, 21.055], [9.687, 4.958, 22.158], [3.139, 6.71, 22.522], [4.439, 1.455, 22.155], [7.268, 6.706, 18.912], [8.479, 1.519, 18.359], [7.022, 10.207, 21.054], [0.655, 8.46, 20.767], [1.162, 3.06, 15.381], [4.555, 7.796, 15.905], [7.62, 2.12, 16.513], [4.582, 2.493, 17.517], [9.687, 1.461, 22.158], [5.75, 6.624, 17.35], [0.657, 1.464, 20.768], [3.184, 4.955, 20.569], [1.769, 6.709, 21.051], [1.54, 7.355, 14.731], [4.539, 9.923, 18.246], [0.655, 4.96, 20.765], [1.864, 1.486, 14.339], [9.502, 7.615, 13.468], [2.077, 10.105, 19.006], [1.731, 8.32, 17.142], [9.788, 10.069, 18.722], [5.672, 2.236, 15.827], [9.444, 10.134, 14.898], [9.174, 6.603, 14.52], [3.116, 6.423, 15.463], [6.029, 9.904, 17.64], [2.682, 5.104, 19.106], [5.466, 4.927, 11.991], [1.286, 8.795, 14.39], [1.665, 10.128, 15.104], [5.606, 10.388, 13.404], [3.703, 5.595, 13.799], [2.08, 1.366, 17.249], [10.412, 8.836, 13.678], [6.78, 8.462, 16.991], [9.74, 0.846, 16.585]]}, "run_times": ["melt and quench of 2 cells with the learned potential PET-MAD, 64 runs (164 atoms): 2,167 to 7,486 s each on 4 vCPUs (AMD EPYC, Intel Xeon).", "r²SCAN relaxation, 128 runs (164 atoms): 135 to 988 s each on 16 vCPUs (AMD EPYC, Intel Xeon).", "HSE06 single point, 4 runs (164 atoms): 730 to 1,393 s each on 16 vCPUs (AMD EPYC, Intel Xeon)."]}